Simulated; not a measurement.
{"formula": "Ba3Hf2Se7", "space_group": "Cmmm", "property": "relaxed structure and formation energy", "method": {"name": "r²SCAN+rVV10", "program": "dft", "known_error": "On layered crystals in our tests, it missed measured formation enthalpies by 0.08 eV per atom and volumes by 1.9% on average. Its competing phases and elements may have used any of our builds. Put on one zero, their energies agreed within 0.13 meV per atom in nine of ten, but about one magnetic run in fifty ended in another state."}, "notes": ["A learned potential took the relaxation's first steps, and DFT finished it. No distortion of lower symmetry was looked for, except any that an order of spins or orbitals brings, so the crystal may be unstable against one.", "The values with spin–orbit coupling rest on a further run, with no atom moved. All the others leave it out.", "The hull is built from a list of measured and predicted phases of these elements, in the same method. Most of those were relaxed by a learned potential and then loosely by DFT, which in a few left the potential's cell as it was.", "In our tests the cohesive energies of 22 transition metals missed by 0.4 eV per atom on average, and a compound carries its elements' errors in proportion.", "A label such as Ba1 counts that element's sites, in the structure's order.", "The formation energy is relative to bcc Ba, hcp Hf and trigonal Se."], "caution": "Some of these results are doubtful; see the notes after them.", "structure": {"cell": {"a": 5.245, "b": 26.245, "c": 5.08}, "sites": [["Ba", "2a", 0, 0, 0], ["Ba", "4i", 0, 0.1816, 0], ["Hf", "4j", 0, 0.3968, 0.5], ["Se", "2c", 0.5, 0, 0.5], ["Se", "4i", 0, 0.4008, 0], ["Se", "4j", 0, 0.0956, 0.5], ["Se", "4j", 0, 0.2978, 0.5]], "relaxed_in": "r²SCAN+rVV10", "before_relaxation": {"source": "a calculated one from the Alexandria database", "space_group": "Cmmm", "cell": {"a": 5.277, "b": 26.804, "c": 5.136}, "sites": [["Ba", "2a", 0, 0, 0], ["Ba", "4i", 0, 0.1791, 0], ["Hf", "4j", 0, 0.3975, 0.5], ["Se", "2c", 0.5, 0, 0.5], ["Se", "4i", 0, 0.4019, 0], ["Se", "4j", 0, 0.0947, 0.5], ["Se", "4j", 0, 0.2999, 0.5]]}}, "values": {"formation_energy_eV_per_atom": -1.91, "energy_above_hull_meV_per_atom": 114, "cohesive_energy_eV_per_atom": 5.16, "band_gap_eV": 0.57, "gap_is_direct": false, "least_direct_gap_eV": 0.72, "density_g_per_cm3": 6.28, "volume_Å3_per_atom": 29.13, "magnetic_order": "none", "formation_energy_with_spin_orbit_eV_per_atom": -1.909, "band_gap_with_spin_orbit_eV": 0.56, "least_direct_gap_with_spin_orbit_eV": 0.58, "dimensions_of_bonding": 2, "is_polar": false, "nearest_neighbours_Å": {"Hf–Se": 2.54, "Ba–Se": 3.4}, "neighbours": {"Ba1": "12 Se (4 at 3.57, 4 at 3.65 and 4 at 3.70 Å) [BaSe₁₂ cuboctahedron]", "Ba2": "10 Se (4 at 3.40, 4 at 3.69 and 2 at 3.97 Å)", "Hf": "6 Se at 2.54 to 2.71 Å [HfSe₆ octahedron, angles 86 to 94°]", "Se1, Se2 and Se3": "2 Hf at 2.54 to 2.71 Å (171 to 180° apart) and 4 Ba at 3.40 to 3.70 Å", "Se4": "1 Hf at 2.60 Å and 6 Ba (4 at 3.69 and 2 at 3.97 Å)"}, "lowest_mixture_of_other_formulas": [{"formula": "BaHfSe3", "space_group": "Pnma", "share_of_atoms": 0.694, "formation_energy_eV_per_atom": -1.942, "structure_is_from": "our own calculations"}, {"formula": "Ba4HfSe6", "space_group": "R-3c", "share_of_atoms": 0.306, "formation_energy_eV_per_atom": -2.208, "structure_is_from": "our own calculations"}], "energy_above_that_mixture_meV_per_atom": 114}, "notes_on_the_results": {"notes": ["With a gap as narrow as this crystal's, r²SCAN+rVV10 can put the wrong valley lowest, as it does in Ge.", "Through its 12 Se, Ba1 shares faces with 6 Ba and 8 Hf, and corners with 12 Ba. Through its 10 Se, Ba2 shares faces with 7 Ba and 4 Hf, edges with 4 Ba, and corners with 8 Ba and 2 Hf. Through its 6 Se, Hf shares faces with 8 Ba, and corners with 2 Ba and 5 Hf (Hf–Se–Hf 171 to 180°).", "The strongest bonds, judged by their lengths, form layers, and the shortest contact between those is Se–Se at 3.63 Å. The longer bonds between the layers, of which the shortest is Ba–Se at 3.97 Å, would make it count as three-dimensional if all were about 0.1 Å shorter, so calling it layered says little about how firmly the layers hold.", "Another structure of this formula, one from Alexandria in space group I4/mmm, lies 64 meV per atom below the crystal. That structure has a formation energy of −1.974 eV per atom and 29.6 Å³ per atom, and is listed with 12 atoms in its primitive cell. On its own mesh of k-points, that structure's gap is 0.7 eV in r²SCAN+rVV10 (a full calculation, which looks between those k-points, may find it up to 1 eV narrower, or closed).", "No moments survive from a start with parallel spins.", "The band gap is indirect, from the zone-boundary point k = (0.5, 0.5, 0) to the zone-boundary point k = (0, 1, 0). The least direct gap lies at Γ. Here k is in the reciprocal axes of the conventional cell.", "At its size, the gap in r²SCAN+rVV10 is typically 20 to 40% too narrow, by our tests, and can be under half the real one."]}, "run_times": {"relaxation_and_ground_state": ["The learned potential PET-MAD, first guess at the structure, which DFT may not use (12 atoms): 11 s on 4 vCPUs (Intel Xeon).", "r²SCAN+rVV10 single point, 3 runs (12 atoms): from 21 s (30 k-points, spin-polarised) to 40 s (30 k-points) on 4 vCPUs, summing to 82 s.", "r²SCAN+rVV10 single point (12 atoms, 160 k-points): 11 s on 16 vCPUs (AMD EPYC).", "r²SCAN+rVV10 relaxation (12 atoms, 60 k-points, 7 steps): 13 s on 16 vCPUs (AMD EPYC).", "r²SCAN+rVV10 single point with band energies, 2 runs (12 atoms, 60 k-points): 10 s (bands at 30 k-points) and 15 s (bands at 91 k-points) on 16 vCPUs (AMD EPYC).", "r²SCAN+rVV10 single point with band energies (12 atoms, 60 k-points, bands at 17 k-points): 21 s on 4 vCPUs (AMD EPYC).", "r²SCAN+rVV10+SOC single point with band energies (12 atoms, 30 k-points, bands at 11 k-points): 20 s on 16 vCPUs (AMD EPYC).", "Together these used 26 vCPU-minutes."]}}